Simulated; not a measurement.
{"formula": "SrBi", "space_group": "P4/mmm", "property": "plasma frequency and Fermi velocity", "method": {"name": "r²SCAN+rVV10", "program": "The DFT code and BoltzTraP2 26.3.1", "known_error": "In our tests on 28 metals, its plasma frequencies missed the measured ones by 13% in the median and were mostly too high, most of all in the magnets Fe and FeSn, at 1.7 and 2.6 times the measured."}, "notes": ["BoltzTraP2 interpolated the bands from 273 irreducible k-points. The sums over the Fermi surface are at 300 K, without spin–orbit coupling. The plasma frequency is Drude's, unscreened. All electrons are taken to have one mean free path λ, which isn't calculated. Correlations that make electrons heavier are left out."], "caution": "The crystal's structure or ground state is in some doubt; see the notes after the results.", "structure": {"cell": {"a": 4.345, "c": 3.608}, "sites": [["Sr", "1a", 0, 0, 0], ["Bi", "1d", 0.5, 0.5, 0.5]], "relaxed_in": "r²SCAN+rVV10", "starting_structure": "a calculated one from the Alexandria database"}, "values": {"plasma_frequency_eV": 5.23, "rms_fermi_velocity_1e5_m_per_s": 8.49, "resistivity_times_mean_free_path_1e-16_ohm_m2": 17.9, "lowest_plasma_frequency_eV": 3.44, "highest_plasma_frequency_eV": 7.65, "resistivity_times_mean_free_path_along_best_axis_1e-16_ohm_m2": 10.2, "resistivity_times_mean_free_path_along_worst_axis_1e-16_ohm_m2": 29.1}, "ground_state": {"method": "r²SCAN+rVV10", "program": "dft", "energy_above_hull_meV_per_atom": 82, "magnetic_order": "none"}, "notes_on_the_results": {"notes": ["The plasma frequency is 3.44 eV in the ab plane and 7.65 along c, with a root mean square of 5.23. On their own k-mesh, these sums have 0.49 states per eV and atom at the Fermi level.", "The resistivity times λ is 29.1 × 10⁻¹⁶ Ω m² in the ab plane and 10.2 along c, with a harmonic mean of 17.9.", "The remaining notes are on the crystal's structure and ground state.", "Another structure of this formula, one built by analogy with a form of SrAs, in space group P-62m, lies 75 meV per atom below the crystal.", "Spin–orbit coupling takes the ground state's density of states at the Fermi level from 0.50 to 0.66 per eV per atom. So large a change may come from a sharp peak, and is then unreliable."]}, "run_times": {"this_property": ["r²SCAN+rVV10 single point with band energies, 3 runs (2 atoms, 686 k-points): from 9 s (bands at 115 k-points) to 10 s (bands at 320 k-points) on 4 vCPUs (Intel Xeon), summing to 29 s.", "BoltzTraP2, band interpolation and Boltzmann transport, 2 runs (2 atoms, 3 bands): 7 s (273 irreducible k-points) and 8 s (115 irreducible k-points) on 4 vCPUs (Intel Xeon).", "Together these used 2.9 vCPU-minutes."]}}